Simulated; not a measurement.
{"formula": "LiCu2O2", "space_group": "Pnma", "property": "orbital make-up of the electronic states", "method": {"name": "r²SCAN+U (U = 3 eV on Cu), with Löwdin's projections of the states", "program": "our DFT code", "known_error": "In our tests on eleven compounds of Cr to Ni, VASP's U, which acts on other orbitals than our DFT code's, gave the d states 1 to 9 points more of the valence edge, in one made the lowest empty state another band's, and moved the d states' centre up by up to 0.4 eV and the anion's p down by up to 0.6 in the five where those were compared, while another choice of orbitals often changes a share by 10 to 60% of itself."}, "notes": ["Our DFT code projects the states on free atoms' orbitals, made orthogonal by Löwdin's method, and our own script averages over energy, so counts and shares are approximate.", "A shell's centre is the mean energy of the middle 80% of its filled states, over all its element's atoms, and its marks are the means around their 10% and 90% points. Its count includes its share of the bonds, so a formally empty shell has one too.", "What a shell has below the lowest energy that is counted, as in the 2s bands of N, O and F, is left out, so its count can be short.", "Energies are from the valence-band top, and states are counted down to −12 eV. A shell may have gaps between its marks, so its centre is a mean and needn't be a level. Weight in a distant band can pull a mark far out, and the centre too.", "The U lowers the filled states of the shell that it acts on and raises the empty ones, so these figures depend on its size.", "The shares of the highest filled and the lowest empty state are means over any states that are degenerate with them. Those within 0.3 eV can differ, since a flatter band nearby can outweigh that state.", "The rest of the states lies in shells that aren't named, such as most elements' outer s, or in no orbital, as between the atoms. Most metals' empty p shells aren't projected on, so their neighbours' counts and shares take in part of that weight.", "The remaining notes are on the crystal's structure and ground state.", "In our tests on ten oxides and oxychlorides of divalent Cu, the gap in r²SCAN with a U missed measured ones by 0.4 eV on average, and was from 1.0 too narrow to 0.4 too wide.", "r²SCAN+U can choose the wrong magnetic order, or give one to a crystal that really has none."], "caution": "The crystal's structure or ground state is in some doubt; see the notes after the results.", "structure": {"cell": {"a": 5.669, "b": 2.841, "c": 12.443}, "sites": [["Li", "4c", 0.1293, 0.25, 0.0718], ["Cu", "4c", 0.1229, 0.25, 0.4036], ["Cu", "4c", 0.1226, 0.25, 0.7562], ["O", "4c", 0.1161, 0.25, 0.6064], ["O", "4c", 0.1351, 0.25, 0.907]], "relaxed_in": "r²SCAN+U (U = 3 eV on Cu)", "starting_structure": "a calculated one from the Materials Project"}, "values": {"filled_shells": {"Cu 3d": {"electrons_per_atom": 9.5, "centre_eV": -3.52, "lower_mark_eV": -5.9, "upper_mark_eV": -1.6}, "O 2p": {"electrons_per_atom": 5.2, "centre_eV": -3.78, "lower_mark_eV": -6.3, "upper_mark_eV": -1.2}}, "shares_within_0.3_eV_of_the_valence_band_top_percent": {"Cu 3d": 54, "O 2p": 38, "the rest": 8}, "shares_within_0.3_eV_of_the_conduction_band_bottom_percent": {"Cu 3d": 62, "O 2p": 32, "the rest": 7}, "shares_of_the_highest_filled_state_percent": {"Cu 3d": 61, "O 2p": 32, "the rest": 7}, "shares_of_the_lowest_empty_state_percent": {"Cu 3d": 64, "O 2p": 28, "the rest": 8}}, "ground_state": {"method": "r²SCAN+U", "program": "our DFT code", "energy_above_hull_meV_per_atom": 0, "magnetic_order": "antiferromagnetic"}, "notes_on_the_results": {"notes": ["The remaining notes are on the crystal's structure and ground state.", "The electrons with a U may settle in several states, and this is the lowest that a search found in this cell."]}, "run_times": {"this_property": ["Our DFT code, r²SCAN+U single point with density of states (40 atoms, 81 k-points, 720-point k-mesh for the density of states, spin-polarised): 3.0 min on 16 vCPUs (AMD EPYC)."]}}